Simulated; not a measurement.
{"fragment": "Ru(CH3C(CH2)CHC(CH2)CH2)", "formula": "RuC7H10", "face": "Ru(10-15)", "about": "Part of a network of reactions for the thermal atomic layer deposition of Ru on itself. The slab was cut from the crystal at rev-vdW-DF2's lattice (a = 2.711, c = 4.276 Å), and is 7.2 Å thick, with its lowest 50% of atoms held. It has narrow (0001) terraces, between steps of both close-packed sorts. In rev-vdW-DF2's tests of this slab with Cl, CO and an adatom, a finer k-mesh than the energies' moved an energy of adsorption by up to 0.01 eV (0.6%), a wider cell (where the site was the same) by 0.01 eV (0.6%), and more held layers by 0.13 eV (7.0%), where the percentages are of those energies' mean size.", "method": "Plane-wave PAW DFT. rev-vdW-DF2 made the structures and vibrations, from starts that learned potentials proposed, and r²SCAN+rVV10, optB88-vdW and RPBE are single points on those structures. optB88-vdW is close kin to rev-vdW-DF2, so their agreement shows little, and RPBE has no dispersion, so it binds large fragments too weakly. A star marks what is adsorbed. Each fragment is alone in its cell on a clean face, where a film that grows is crowded and rough. Energies are electronic, with no zero-point energy unless they say so. The slab is Ru80, with its lowest 40 atoms held, in a cell of 1.35 nm² by 25 Å, with a dipole correction. Its k-mesh is 2×2 shifted for structures and 3×3 for energies, which are extrapolated from a Gaussian smearing of 0.2 eV. Each energy had a search for lower electronic states. rev-vdW-DF2's also tested for a magnet, and the other methods have spin only where it found one. Free molecules and solids were relaxed in rev-vdW-DF2 too, in cells and meshes of their own, and each method has one cutoff for them and the slab. Atoms count as bonded within 1.22 times the sum of their covalent radii plus 0.1 Å, and hollows of different stacking aren't told apart. Wavenumbers are with the slab held still, so by the reduced mass the stretch of a bond to one of its atoms is too low, by up to about half where that atom is much the lighter.", "search": "The learned potential PET-MAD relaxed 112 starts, which were made by docking it at random sites. It then tried 96 changes to the lowest. Another learned potential relaxed 144 more starts. DFT relaxed 5 of the proposed structures.", "known_errors": ["Against 9 binding energies of H, O and small molecules on Ru, Rh and Ir, derived from measurements, the mean absolute error was 0.33 eV (29% of the mean size) in rev-vdW-DF2, 0.49 (43%) in r²SCAN+rVV10, 0.33 (29%) in optB88-vdW and 0.29 (25%) in RPBE. In rev-vdW-DF2, all of them were too strong. RPBE's error is mostly that of NH₃ and two alkanes, which it binds too weakly or not at all. In rev-vdW-DF2, 7 differences between them of over 0.2 eV (0.61 on average) were 25% off, and 100% had the right sign. So rev-vdW-DF2 missed our pass mark (0.2 eV and 25%, with differences under 50% off and 85% right in sign). Trends between faces are barely tested. No measured case had a halogen, a precursor or a large ligand, or was on Mo or a compound.", "In all 26 whole reactions that were checked against tabulated enthalpies (of metal halides, carbonyls and RuO₄), all four methods put the way from the gaseous precursor to the film too far uphill, by a mean 1.6 to 1.9 eV a molecule (47% to 57% of the mean size). Their spread doesn't show this error, and how it's shared among the steps is unknown.", "A random 75 early fragments were searched again, about three times as hard and from another seed. In rev-vdW-DF2 that found a state over 0.1 eV lower (3% of a mean formation energy) in 6 of them, by at most 0.8 eV. The larger ones among them had had about 50 to 65 starts on PET-MAD, where later ones have 112."], "first_starts_that_became_something_else_on_PET-MAD": {"Ru(CH3C(CH)CH2)(CH2CCH2)*": 3, "RuH(CH3C(CH)CHC(CH2)CH2)*": 2, "Ru(CH2C(CH)CH2)(CH3CCH2)*": 1, "Ru(CH3C(CH)CH2)(CH2C)(CH2)*": 1, "others": 4}, "formation_energy_eV": {"reaction": "Ru(solid) + 7 CH4(g) → Ru(CH3C(CH2)CHC(CH2)CH2)* + 9 H2(g)", "rev-vdW-DF2": 4.3, "r²SCAN+rVV10": 4.74, "optB88-vdW": 4.31, "RPBE": 6.78, "range": "2.48 eV, 49% of their mean size (0.44 eV without RPBE)", "signs": "agree"}, "in_rev-vdW-DF2": {"bonded": "Ru to 5 Ru; C to 1 Ru (×4)", "bonds_to_the_slab_Å": {"Ru1–Ru(s)": [2.48, 2.57, 2.6, 2.65, 2.68], "C6–Ru(s)": [2.36], "C9–Ru(s)": [2.17], "C11–Ru(s)": [2.5], "C12–Ru(s)": [2.18]}, "own_bonds_Å": {"Ru1–C2": 2.2, "Ru1–C5": 2.21, "C2–C5": 1.43, "Ru1–C6": 2.25, "C5–C6": 1.46, "C5–C9": 1.47, "C9–C11": 1.46, "C11–C12": 1.43, "C11–C15": 1.52}, "bader_charge_e": -0.3, "bader_charges_e": {"Ru1": 0.21, "C2": -0.15, "C5": -0.06, "C6": -0.24, "C9": -0.13, "C11": -0.06, "C12": -0.16, "C15": 0.02}, "work_function_eV": {"clean": 4.87, "with_it": 4.27}, "d_band_centre_of_the_bonded_atoms_when_clean_eV": -1.43, "largest_move_of_a_slab_atom_Å": 0.1, "wavenumbers_cm-1": "66 76 107 126 150 160 170 219 223 286 311 330 346 368 403 452 521 547 612 646 681 689 764 827 836 861 875 930 949 959 979 1009 1031 1176 1235 1326 1331 1351 1377 1395 1415 1430 1440 1448 2723 2911 2976 2997 3002 3019 3027 3039 3090 3136", "poses_and_their_eV_above_it_on_the_structures_mesh": [["Ru to 5 Ru; C to 1 Ru (×4)", 0.0], ["Ru to 5 Ru; C to 1 Ru (×3)", 0.01], ["Ru to 5 Ru; C to 1 Ru (×5)", 0.04], ["Ru to 5 Ru; C to 2 Ru; C to 1 Ru (×2)", 0.21], ["Ru to 5 Ru; C to 2 Ru (×2); C to 1 Ru", 0.23]], "structure_Å": "Ru1 0.00 0.00 0.56; C2 -0.07 -0.89 2.57; H3 -0.26 -1.96 2.66; H4 -0.76 -0.25 3.12; C5 1.25 -0.39 2.34; C6 1.29 1.04 2.08; H7 2.32 1.50 2.04; H8 0.57 1.68 2.59; C9 2.49 -1.14 2.06; H10 3.38 -0.54 2.31; C11 2.76 -2.56 2.12; C12 1.84 -3.63 1.92; H13 0.78 -3.44 1.78; H14 2.07 -4.59 2.41; C15 4.13 -2.91 2.68; H16 4.41 -3.95 2.47; H17 4.92 -2.26 2.26; H18 4.11 -2.76 3.77; Ru(s) -0.18 1.51 -1.52; Ru(s) 0.13 -1.35 -1.51; Ru(s) -2.27 -0.20 -0.67; Ru(s) 2.02 1.64 -0.09; Ru(s) 2.33 -1.07 -0.11; Ru(s) 2.69 -3.73 -0.09"}, "run_times": ["a search for a fragment's poses with the learned potential PET-MAD (98 atoms): 934 s on 16 vCPUs (Intel Xeon).", "relaxations with a learned potential, and not DFT (98 atoms): 32 s on one shared H100.", "rev-vdW-DF2 relaxation of a slab, 6 runs (80 to 98 atoms): 45 to 1,506 s each on 16 vCPUs (AMD EPYC, Intel Xeon).", "rev-vdW-DF2 single point on a slab, with a search for lower electronic states, 4 runs (80 to 98 atoms): 31 to 943 s each on 16 vCPUs (AMD EPYC, Intel Xeon).", "r²SCAN+rVV10 single point on a slab, with a search for lower electronic states, 2 runs (80 to 98 atoms): 170 to 492 s each on 16 vCPUs (AMD EPYC, Intel Xeon).", "optB88-vdW single point on a slab, with a search for lower electronic states, 2 runs (80 to 98 atoms): 45 to 108 s each on 16 vCPUs (AMD EPYC).", "RPBE single point on a slab, with a search for lower electronic states, 2 runs (80 to 98 atoms): 39 to 168 s each on 16 vCPUs (AMD EPYC, Intel Xeon).", "rev-vdW-DF2 force constants of an adsorbate by finite differences in the DFT code, 3 runs (98 atoms): 884 to 1,223 s each on 16 vCPUs (AMD EPYC, Intel Xeon)."]}